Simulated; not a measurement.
{"formula": "Mn3Ge", "space_group": "P6_3/mmc", "property": "relaxed structure and ground state", "method": {"name": "r²SCAN0", "program": "dft", "in_general": "The crystal is relaxed with density functional theory in a plane-wave PAW code, using r²SCAN0, a hybrid of r²SCAN with a quarter of exact exchange, with spin. DFT starts from a learned potential's guess (PET-MAD or PET-OMat) where that lies near the starting structure, and from the starting structure too where the guess goes far. A few collinear magnetic orders are tried wherever a moment survives, and the relaxation keeps the starting symmetry unless such an order lowers it. All this is at 0 K, for perfectly ordered crystals, without zero-point energy, spin–orbit coupling, a Hubbard U or long-range dispersion forces. Here r²SCAN relaxes each crystal first and searches its magnetic orders. r²SCAN0 then relaxes it again on a coarser k-mesh, and its energy is corrected to the usual mesh by the change that r²SCAN shows between the two. In HSE06, where we tested it, that leaves an error of about 2 meV per atom in an insulator, and up to 20 in a metal. Where both functionals give a crystal no moments and a gap of over 0.15 eV, and r²SCAN shows that the coarser mesh displaces its structure, that is corrected in the same way.", "caveats": ["In a magnetic alloy or element, r²SCAN0 has several states of the d orbitals, and one of lower symmetry may lie below this one. In our tests in HSE06 one did in four of eight such metals, by 0.04 to 0.21 eV per atom. Opposed spins can themselves lower the symmetry and reach such a state, so the difference between the two orders may be off by as much.", "Real crystals have a little extra Mn on the Ge sites. This is the ideal Mn₃Ge."]}, "notes": ["In a magnetic alloy or element, r²SCAN0 has several states of the d orbitals, and one of lower symmetry may lie below this one. In our tests in HSE06 one did in four of eight such metals, by 0.04 to 0.21 eV per atom. Opposed spins can themselves lower the symmetry and reach such a state, so the difference between the two orders may be off by as much.", "r²SCAN0 began from r²SCAN's result, and ran on a coarser k-mesh. Its energy is corrected to the usual mesh by the change that r²SCAN shows between the two, which in a metal leaves it uncertain by 5 to 20 meV per atom."], "values": {"volume_Å3_per_atom": 16.62, "density_g_per_cm3": 5.93, "formation_energy_eV_per_atom": -0.063, "band_gap_eV": 0.0, "magnetic_order": "ferrimagnetic", "net_spin_moment_μB_per_formula_unit": 4.28, "largest_atomic_spin_moment_μB": 4.46}, "structure": {"cell": {"a": 5.791, "c": 4.579}, "sites": [["Mn", "6h", 0.8334, 0.6668, 0.25], ["Ge", "2c", "1/3", "2/3", 0.25]], "relaxed_in": "r²SCAN0", "starting_structure": "a calculated one from the Materials Project", "before_relaxation": {"space_group": "P6_3/mmc", "cell": {"a": 5.178, "c": 4.178}, "sites": [["Mn", "6h", 0.8387, 0.6774, 0.25], ["Ge", "2c", "1/3", "2/3", 0.25]]}}, "notes_on_the_results": {"notes": ["Relaxed Mn₃Ge: space group P6_3/mmc, 8 atoms in the primitive cell, 16.62 Å³ per atom, 5.93 g/cm³", "Neighbours: Mn has 8 Mn (4 at 2.83, 2 at 2.89 and 2 at 2.90 Å) and 4 Ge (2 at 2.83 and 2 at 2.90 Å) [anticuboctahedron]. Ge has 12 Mn (6 at 2.83 and 6 at 2.90 Å) [anticuboctahedron].", "Formation energy: −0.063 eV per atom, from antiferromagnetic δ-Mn (space group Im-3m, not its usual form) and Ge (space group Fd-3m).", "Magnetism: ferrimagnetic, with a net moment of 4.28 μB per formula unit (μ₀M = 0.750 T). Spins are opposed in 2/3 of the Mn–Mn pairs at 2.83 Å and in 2/3 at 2.90 Å. The moments within atomic spheres, whose radii are about 0.4 of each atom's shortest bond and so grow with it, are Mn 4.38 and −4.46; Ge −0.05 μB. r²SCAN searched the magnetic orders from 14 collinear starts, and its best with opposed spins was then relaxed in r²SCAN0, as were parallel spins. In r²SCAN0 it lies 94 meV per Mn below them, give or take 27 on these k-meshes. In r²SCAN itself, the best order with opposed spins lies 88 meV per Mn below parallel spins.", "This order strains the crystal by up to 0.3% and shifts atoms by up to 0.04 Å, which is averaged out in the structure above.", "r²SCAN had relaxed the crystal to 13.66 Å³ per atom.", "Band gap (r²SCAN0): none, so it is a metal."], "on_the_method": {"caveats": ["Its ground state is ferrimagnetic by opposed spins, unequal in size or number, on sites that are all alike in the starting structure."]}}, "run_times": {"this_calculation": ["r²SCAN single point, 14 runs (8 atoms, spin-polarised): from 11 s (150 k-points) to 1.9 min (392 k-points, light settings) on 4 vCPUs, summing to 15 min.", "r²SCAN single point, 10 runs (spin-polarised): from 13 s (16 atoms, 192 k-points, light settings) to 44 s (8 atoms, 720 k-points) on 16 vCPUs, summing to 4.5 min.", "r²SCAN relaxation, 4 runs (spin-polarised): from 29 s (8 atoms, 441 k-points, 5 steps) to 2.3 min (16 atoms, 180 k-points, 9 steps) on 16 vCPUs, summing to 5.8 min.", "r²SCAN0 single point, 4 runs (8 atoms, 150 k-points, spin-polarised): 2.9 to 9.4 min each on 16 vCPUs (Intel Xeon), summing to 19 min.", "r²SCAN0 relaxation, 3 runs (8 atoms, spin-polarised): from 7.5 min (90 k-points, 4 steps) to 24 min (150 k-points, 8 steps) on 16 vCPUs (AMD EPYC), summing to 49 min.", "Together these used 22 vCPU-hours."]}}